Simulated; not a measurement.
{"formula": "LiYbGaF6", "space_group": "P-31c", "property": "relaxed structure and formation energy", "method": {"name": "r²SCAN", "program": "our DFT code", "known_error": "On oxides and halides in our tests, it missed measured formation enthalpies by 0.07 eV per atom and volumes by 1% on average. Its competing phases and elements may have used any of our builds. Put on one zero, their energies agreed within 0.13 meV per atom in nine of ten, but about one magnetic run in fifty ended in another state."}, "notes": ["A learned potential took the relaxation's first steps, and DFT finished it. No distortion of lower symmetry was looked for, except any that an order of spins or orbitals brings, so the crystal may be unstable against one.", "The values with spin–orbit coupling rest on a further run, with no atom moved. All the others leave it out. In our tests on six compounds, our DFT code and VASP differed by 0.01 eV per atom on average in the coupling's effect on the formation energy.", "The hull is built from a list of measured and predicted phases of these elements, in the same method. Most of those were relaxed by a learned potential and then loosely by DFT, which in a few left the potential's cell as it was.", "The formation energy is relative to bcc Li, fcc Yb, α-Ga and F₂ molecules.", "Our list of phases has no other structure of this formula, so none was compared.", "r²SCAN binds trivalent Yb too weakly, by about 0.6 eV for each Yb atom beyond its usual error, and divalent YbCl₂ by 0.4, in our tests against measurement."], "caution": "Some of these results are doubtful; see the notes after them.", "structure": {"cell": {"a": 5.1, "c": 9.942}, "sites": [["Li", "2c", "1/3", "2/3", 0.25], ["Yb", "2b", 0, 0, 0], ["Ga", "2d", "2/3", "1/3", 0.25], ["F", "12i", 0.0163, 0.3692, 0.642]], "relaxed_in": "r²SCAN", "before_relaxation": {"source": "a guess, made by putting other elements into another crystal's structure, and relaxing or resizing it with learned potentials", "space_group": "P-31c", "cell": {"a": 5.113, "c": 9.812}, "sites": [["Li", "2c", "1/3", "2/3", 0.25], ["Yb", "2b", 0, 0, 0], ["Ga", "2d", "2/3", "1/3", 0.25], ["F", "12i", 0.0145, 0.3693, 0.6407]]}}, "values": {"formation_energy_eV_per_atom": -3.362, "energy_above_hull_meV_per_atom": 55, "cohesive_energy_eV_per_atom": 4.66, "band_gap_eV": 0.0, "states_at_fermi_level_per_eV_per_atom": null, "unenhanced_sommerfeld_coefficient_mJ_per_K2_per_mol_of_atoms": null, "density_g_per_cm3": 5.39, "volume_Å3_per_atom": 12.44, "magnetic_order": "none", "formation_energy_with_spin_orbit_eV_per_atom": -3.352, "band_gap_with_spin_orbit_eV": 0.0, "states_at_fermi_level_with_spin_orbit_per_eV_per_atom": null, "dimensions_of_bonding": 3, "is_polar": false, "nearest_neighbours_Å": {"Ga–F": 1.9, "Li–F": 2.01, "Yb–F": 2.32}, "neighbours": {"Li": "6 F at 2.01 Å [LiF₆ octahedron, angles 80 to 94°]", "Yb": "6 F at 2.32 Å [YbF₆ octahedron, angles 87 to 93°]", "Ga": "6 F at 1.90 Å [GaF₆ octahedron, angles 85 to 93°]", "F": "1 Ga at 1.90 Å, 1 Li at 2.01 Å and 1 Yb at 2.32 Å"}, "shortest_distances_of_other_pairs_Å": {"Li–Ga": 2.94, "Li–Yb": 3.85, "Yb–Ga": 3.85}, "lowest_mixture_of_other_formulas": [{"formula": "LiYbF4", "space_group": "I4_1/a", "share_of_atoms": 0.667, "formation_energy_eV_per_atom": -3.836, "structure_is_from": "the Materials Project"}, {"formula": "GaF3", "space_group": "R-3c", "share_of_atoms": 0.296, "formation_energy_eV_per_atom": -2.903, "structure_is_from": "the Materials Project"}, {"formula": "Ga", "share_of_atoms": 0.037}], "energy_above_that_mixture_meV_per_atom": 55}, "notes_on_the_results": {"notes": ["Through its 6 F, Li shares edges with 3 Ga, and corners with 6 Yb. Through its 6 F, Yb shares corners with 6 Li and 6 Ga. Through its 6 F, Ga shares edges with 3 Li, and corners with 6 Yb.", "The relaxed crystal is itself among the listed phases, one built by analogy with a form of LiCaGaF₆.", "No moments survive from a start with parallel spins.", "Any gap is under 0.05 eV, as the valence and conduction bands touch or nearly do. r²SCAN puts ytterbium's filled 4f states too high, which often closes a gap. In that functional the crystal's electrons nearly fill whole bands, so the real one may well be a semiconductor.", "No value is given for the states at the Fermi level or the Sommerfeld coefficient, since the states vary too steeply with energy there for an average to describe them."]}, "run_times": {"relaxation_and_ground_state": ["The learned potential PET-MAD, first guess at the structure, which DFT may not use (18 atoms): 12 s on 4 vCPUs (AMD EPYC).", "Our DFT code, r²SCAN single point, 2 runs (18 atoms, spin-polarised): 16 s (108 k-points, light settings) and 47 s (48 k-points) on 4 vCPUs.", "Our DFT code, r²SCAN relaxation (18 atoms, 256 k-points, 6 steps): 7 s on 16 vCPUs (AMD EPYC).", "Our DFT code, r²SCAN single point (18 atoms, 500 k-points): 6 s on 16 vCPUs (AMD EPYC).", "Our DFT code, r²SCAN single point (18 atoms, 108 k-points, light settings): 15 s on 4 vCPUs (AMD EPYC).", "Our DFT code, r²SCAN single point with band energies (18 atoms, 256 k-points, bands at 144 k-points): 13 s on 16 vCPUs (Intel Xeon).", "Our DFT code, r²SCAN single point with density of states (18 atoms, 108 k-points, 864-point k-mesh for the density of states): 9 s on 16 vCPUs (AMD EPYC).", "Our DFT code, r²SCAN+SOC single point with density of states (18 atoms, 108 k-points, 864-point k-mesh for the density of states): 1.8 min on 16 vCPUs (AMD EPYC).", "Together these used 44 vCPU-minutes."]}}